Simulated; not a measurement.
{"formula": "In5Sn", "space_group": "C2/m", "property": "electric field gradients and quadrupole couplings", "method": {"name": "r²SCAN", "program": "dft", "known_error": "In our tests on 74 crystals, 83 quadrupole couplings of various elements lay typically 10% from the measured ones, and within 25% four times in five, though small ones can be far off."}, "notes": ["The gradients are for atoms at rest. Vzz is the tensor's principal value of largest size. A coupling is the size of eQVzz/h, for the isotope's tabulated quadrupole moment Q (Stone, IAEA, INDC(NDS)-0833, 2021). A site's number counts its element's sites in the structure's order.", "Spin–orbit coupling is left out, which can move the gradients at and beside In and Sn. In our tests it moved some heavy elements' by next to nothing, and Bi's in Bi₂Se₃ by over half.", "The remaining notes are on the crystal's structure and ground state.", "r²SCAN puts grey tin, the reference for Sn, about 0.1 eV per atom too far below white tin, the metal (against the real difference in Mehl et al., arXiv:2010.07168). So a metal's formation energy can be about 0.1 eV too high for each Sn atom, as our fit to measured intermetallics also finds, with a wide scatter. That changes its energy above the hull only where elemental Sn is a competing phase."], "caution": "Some of these results are doubtful; see the notes after them.", "structure": {"cell": {"a": 5.485, "b": 9.904, "c": 7.286, "beta": 124.93}, "sites": [["In", "2a", 0, 0, 0], ["In", "4g", 0, 0.3339, 0], ["In", "4h", 0, 0.1677, 0.5], ["Sn", "2d", 0, 0.5, 0.5]], "relaxed_in": "r²SCAN", "starting_structure": "a calculated one from the Alexandria database"}, "values": {"sites": {"In1": {"Vzz_1e21_V_per_m2": -8.37, "asymmetry": 0.24, "Vzz_axis": "at 30° to its shortest bond (to Sn)", "isotope": "115In", "quadrupole_coupling_size_MHz": 156, "highest_NQR_line_MHz": 25.9}, "In2": {"Vzz_1e21_V_per_m2": -8.89, "asymmetry": 0.46, "Vzz_axis": "at 31° to its shortest bond (to In)", "isotope": "115In", "quadrupole_coupling_size_MHz": 166, "highest_NQR_line_MHz": 27.2}, "In3": {"Vzz_1e21_V_per_m2": -8.29, "asymmetry": 0.28, "Vzz_axis": "at 29° to its shortest bond (to In)", "isotope": "115In", "quadrupole_coupling_size_MHz": 155, "highest_NQR_line_MHz": 25.6}, "Sn": {"Vzz_1e21_V_per_m2": -9.04, "asymmetry": 0.43}}}, "ground_state": {"method": "r²SCAN", "program": "dft", "energy_above_hull_meV_per_atom": 21, "magnetic_order": "none"}, "notes_on_the_results": {"notes": ["By Löwdin's projections, In1's p orbital along the axis of Vzz holds 0.66 electrons, and the two across it 0.55 each on average; In2's p orbital along the axis of Vzz holds 0.67 electrons, and the two across it 0.55 each on average; In3's p orbital along the axis of Vzz holds 0.66 electrons, and the two across it 0.54 each on average. These counts move charge from anions to cations, so they compare only between sites with like neighbours, and to about 0.03 electron. In our tests an imbalance of under 0.2 electron followed the gradient poorly.", "At Sn, a coarser mesh of k-points may change the gradient by up to a quarter, or by 0.04 × 10²¹ V/m² where it is small.", "The remaining notes are on the crystal's structure and ground state.", "The crystal's relaxation moved far from the starting structure."]}, "run_times": {"this_property": ["r²SCAN single point with electric field gradients, 2 runs (6 atoms): 12 s (1,280 k-points) and 20 s (2,520 k-points) on 16 vCPUs (AMD EPYC).", "r²SCAN single point (6 atoms, 576 k-points): 24 s on 4 vCPUs (AMD EPYC).", "Together these used 10 vCPU-minutes."]}}